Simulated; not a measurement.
{"formula": "NiCu2", "space_group": "Pnma", "property": "optical response and colour of a metal", "method": {"name": "r²SCAN", "program": "dft", "known_error": "In our tests on 21 metals, its reflectance near 633 nm missed the measured one by 4 percentage points in the median, but by 19 to 28 in copper, TiN and AuAl₂, and in an earlier test by 38 in VN."}, "notes": ["The spectrum is that of independent particles, without local fields or spin–orbit coupling. The free electrons' damping isn't calculated, but taken as 0.1 eV. The transitions between bands are smeared by 0.1 eV, and their lifetimes, which would smooth peaks and dips, are left out.", "A reflectance is a flat surface's at normal incidence, and the colour is that of its mirror reflection in daylight. They and ε are means over polarisations. The film is free-standing and has that mean ε, and the sunlight is AM1.5G. The sphere is far smaller than the wavelength, and a value for a range is a mean over photon energy.", "r²SCAN puts the filled d bands of Cu too high, so any transitions from them begin too low, in a true metal by some tenths of an eV.", "The lowest plasmon is taken as the first energy at which ε₁ rises through zero with an ε₂ under 2, or under 5 if that zero is sharp. The strongest peak of energy loss can lie far higher. Over 8 eV ε₁ often grazes zero, so the plasmon can be many eV wide, and another zero could have counted. Its energy hasn't been tested against measurement."], "caution": "The crystal's structure or ground state is in some doubt; see the notes after the results.", "values": {"unscreened_plasma_energy_of_free_electrons_eV": 4.75, "least_unscreened_plasma_energy_over_polarisations_eV": 4.26, "polarisation_of_plasmon_and_onset": "along a", "lowest_plasmon_eV": 10.72, "interband_onset_eV": null, "reflectance_percent": {"450 nm": 58, "550 nm": 61, "633 nm": 64, "650 nm": 64}, "permittivity_at_633_nm": {"ε1": -9.2, "ε2": 18}, "interband_ε2": {"0.5 eV": 101, "0.75 eV": 70, "1 eV": 41, "1.25 eV": 32, "1.5 eV": 25, "2 eV": 18, "3 eV": 11, "5 eV": 5.0}, "plasmonic_quality_−ε1/ε2_at_633_nm": 0.5, "colour_CIELAB": {"L*": 83, "a*": 1, "b*": 3, "C*": 3}, "sunlight_absorbed_by_an_opaque_piece_percent": 32, "daylight_through_a_10_nm_film_percent": 25, "width_of_hyperbolic_range_eV": 0.0, "absorption_of_a_small_sphere_in_water_um2_per_um3": {"400 to 700 nm": 18, "700 to 1350 nm": 4.2}, "mean_interband_ε2_from_800_to_2500_nm": 53}, "structure": {"cell": {"a": 4.988, "b": 3.553, "c": 7.47}, "sites": [["Ni", "4c", 0.1237, 0.25, 0.0811], ["Cu", "4c", 0.1229, 0.25, 0.7512], ["Cu", "4c", 0.1258, 0.25, 0.416]], "relaxed_in": "r²SCAN", "starting_structure": "a calculated one from the Alexandria database"}, "ground_state": {"method": "r²SCAN", "program": "dft", "energy_above_hull_meV_per_atom": 39, "magnetic_order": "none"}, "notes_on_the_results": {"notes": ["The free electrons' plasma energy is 4.75 eV (5.2 along a, 4.3 along b and 4.7 along c). The plasmon is given for light polarised along a, where the crystal conducts best. That polarisation's ε₁ first rises through zero at 4.77 eV, but with an ε₂ of 4.1 that is too damped to count as a plasmon. With such a loss a zero counts only if its width is under a fifth of its energy, and this one's width is 1.12 eV. The lowest zero that is sharp, or has little loss, is the plasmon at 10.72 eV.", "Up to 8 eV, the mean ε₂ of the transitions between bands has a local peak of 10 at 5.4 eV. For light polarised along a, the ε₂ of the transitions between bands is already over 1 at 0.3 eV, the lowest energy that is looked at, so no onset is given. A clear window, in which it stays under 1 just above the plasmon, is looked for only where the plasmon lies under 5 eV.", "At 633 nm, depending on the polarisation, it reflects 63% along a, 65% along b and 63% along c, a contrast of 2 points.", "Between 0.5 and 5 eV, a small sphere of it in water absorbs with its most prominent peak at 4.48 eV, where its cross-section for each volume is 87 μm² per μm³ and ε is −1.7 + 4.8i. The sphere's plasmon needs ε₁ near −3.5 and a small ε₂.", "From 0.40 eV to 0.56 eV, ε₁ is negative for one polarisation and positive for another, and that is the widest of several such stretches. But to count as hyperbolic it has to be larger in size than ε₂ in both, and no such range is 0.05 eV wide. Within that stretch it comes nearest at 0.48 eV, where ε is −71 + 87i along a, 30 + 144i along b and −64 + 116i along c.", "The remaining notes are on the crystal's structure and ground state.", "Another structure of this formula, one from Alexandria in space group P-3m1, lies 18 meV per atom below the crystal."]}, "run_times": {"this_property": ["r²SCAN single point with independent-particle optics (12 atoms, 432 k-points, 216-point k-mesh for the optics, 178 bands, k·p interpolation between the k-points): 97 s on 4 vCPUs (AMD EPYC)."]}}